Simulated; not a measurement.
{"formula": "Ba5Tm8Zn4O21", "space_group": "I4/m", "property": "relaxed structure and formation energy", "method": {"name": "r²SCAN", "program": "our DFT code", "known_error": "On compounds of trivalent lanthanides with 4f in the core in our tests, it missed measured volumes by 1.5% and five formation enthalpies by 0.1 eV per atom on average. Its competing phases and elements may have used any of our builds. Put on one zero, their energies agreed within 0.13 meV per atom in nine of ten, but about one magnetic run in fifty ended in another state."}, "notes": ["A learned potential took the relaxation's first steps, and DFT finished it. No distortion of lower symmetry was looked for, except any that an order of spins or orbitals brings, so the crystal may be unstable against one.", "The hull is built from a list of measured and predicted phases of these elements, in the same method. Most of those were relaxed by a learned potential and then loosely by DFT, which in a few left the potential's cell as it was.", "A label such as Ba1 counts that element's sites, in the structure's order.", "The formation energy is relative to bcc Ba, hcp Tm (taken without spin, though weak 5d moments would lower that metal by about 25 meV per atom in r²SCAN with 4f frozen), hcp Zn and O₂ molecules.", "Our list of phases has no other structure of this formula, so none was compared.", "Tm is calculated as trivalent, with its 4f electrons held in the core, so their moment and levels are left out. Its PAW file is pslibrary's, regenerated with an added f projector that was set by agreement with VASP.", "Holding 4f in the core leaves false steps in formation energy from one lanthanide to the next. In our tests against measurement, and relative to La₂O₃, the sesquioxides in plain r²SCAN are bound too weakly by 0.4 eV for each Pr, 0.25 for Nd and 0.1 for Sm, and too strongly by up to 0.1 for Tb to Er and 0.2 for Tm. Gd's and Lu's, with 4f in the valence, are 0.15 and 0.2 too weak on that scale. The steps are smaller in alloys. The energy above the hull mostly cancels these steps. A frozen 4f shell overstates the lanthanides' contraction. In our r²SCAN tests against measured cells, insulators' volumes were typically 2% too large with Pr or Nd and 1 to 2% too small with Dy to Tm, against 0.5% too large with Y, La or Lu. Tm's empty 4f level may really lie below the conduction band, and narrow the gap.", "The gap in r²SCAN is usually too narrow, unless a real 4f level lies inside it."], "structure": {"cell": {"a": 13.587, "c": 5.64}, "sites": [["Ba", "2a", 0, 0, 0], ["Ba", "8h", 0.1402, 0.4637, 0], ["Tm", "8h", 0.1683, 0.7524, 0], ["Tm", "8h", 0.3579, 0.5881, 0], ["Zn", "8h", 0.0404, 0.2492, 0], ["O", "2b", 0, 0, 0.5], ["O", "8h", 0.0395, 0.6301, 0], ["O", "16i", 0.0486, 0.8228, 0.2508], ["O", "16i", 0.1484, 0.2569, 0.2489]], "relaxed_in": "r²SCAN", "before_relaxation": {"source": "a measured one from the Crystallography Open Database", "space_group": "I4/m", "cell": {"a": 13.652, "c": 5.664}, "sites": [["Ba", "2a", 0, 0, 0], ["Ba", "8h", 0.1398, 0.4646, 0], ["Tm", "8h", 0.168, 0.7517, 0], ["Tm", "8h", 0.3579, 0.5885, 0], ["Zn", "8h", 0.0403, 0.2502, 0], ["O", "2b", 0, 0, 0.5], ["O", "8h", 0.0382, 0.6267, 0], ["O", "16i", 0.0484, 0.8221, 0.2471], ["O", "16i", 0.1481, 0.2577, 0.249]]}}, "values": {"formation_energy_eV_per_atom": -3.225, "energy_above_hull_meV_per_atom": 0, "band_gap_eV": 3.93, "gap_is_direct": false, "least_direct_gap_eV": 3.99, "density_g_per_cm3": 8.41, "volume_Å3_per_atom": 13.7, "magnetic_order_without_4f_moments": "none", "dimensions_of_bonding": 3, "is_polar": false, "nearest_neighbours_Å": {"Zn–O": 1.97, "Tm–O": 2.24, "Ba–O": 2.64}, "neighbours": {"Ba1": "10 O (2 at 2.82 and 8 at 2.87 Å)", "Ba2": "10 O at 2.64 to 3.20 Å and 1 Zn at 3.21 Å", "Tm1": "7 O at 2.24 to 2.41 Å and 2 Zn at 2.84 and 3.02 Å", "Tm2": "7 O at 2.25 to 2.38 Å", "Zn": "5 O (1 at 1.97, 2 at 2.03 and 2 at 2.10 Å) and 2 Tm at 2.84 and 3.02 Å [ZnO₅ square pyramid]", "O1": "4 Tm at 2.27 Å and 2 Ba at 2.82 Å", "O2": "1 Zn at 1.97 Å, 1 Tm at 2.41 Å and 4 Ba (1 at 2.64, 1 at 2.75 and 2 at 2.82 Å)", "O3 and O4": "1 Zn at 2.03 to 2.10 Å, 3 Tm at 2.24 to 2.38 Å and 2 Ba at 2.86 to 3.20 Å"}, "shortest_distances_of_other_pairs_Å": {"Tm–Tm": 3.21, "Ba–Tm": 3.41, "Ba–Ba": 3.94}, "lowest_mixture_of_other_formulas": [{"formula": "BaTm2ZnO5", "space_group": "Pnma", "share_of_atoms": 0.829, "formation_energy_eV_per_atom": -3.239, "structure_is_from": "the Materials Project"}, {"formula": "BaTm2O4", "space_group": "Pnma", "share_of_atoms": 0.092, "formation_energy_eV_per_atom": -3.683, "structure_is_from": "the Materials Project"}, {"formula": "Ba2ZnO3", "space_group": "C2/c", "share_of_atoms": 0.079, "formation_energy_eV_per_atom": -2.456, "structure_is_from": "the Materials Project"}], "energy_above_that_mixture_meV_per_atom": -6}, "measured": ["Measured at an unlisted temperature: a = 13.652 Å and c = 5.664 Å (Sfreddo et al., Zeitschrift für anorganische und allgemeine Chemie, 1997; COD 2002817). The relaxed volume is 1.4% smaller. In the measured cell, the relaxed fractional coordinates put every atom within 0.05 Å of its measured place.", "Measured: volume 13.89 Å³/atom (diffraction).", "Measured: volume 13.96 Å³/atom (diffraction)."], "notes_on_the_results": {"notes": ["Through its 10 O, Ba1 shares faces with 8 Tm, edges with 4 Tm and 4 Zn, and corners with 10 Ba. Through its 10 O, Ba2 shares faces with 4 Ba, 4 Tm and 3 Zn, edges with 1 Ba and 2 Tm, and corners with 4 Ba, 5 Tm and 1 Zn. Through its 7 O, Tm1 shares faces with 3 Ba and 1 Zn, edges with 2 Ba, 5 Tm and 1 Zn, and corners with 3 Ba, 2 Tm and 2 Zn. Through its 7 O, Tm2 shares faces with 3 Ba and 2 Tm, edges with 1 Ba, 3 Tm and 2 Zn, and corners with 2 Ba, 3 Tm and 2 Zn. Through its 5 O, Zn shares faces with 3 Ba and 1 Tm, edges with 1 Ba and 3 Tm, and corners with 1 Ba and 4 Tm.", "The relaxed crystal is itself among the listed phases, one from the Materials Project, and the Materials Project or the COD lists a sample in its space group.", "No moments survive from a start with parallel spins.", "The band gap is indirect, from the zone-boundary point k = (1, 0, 0) to the zone-boundary point k = (0.5, 0.5, 0). The least direct gap lies at the zone-boundary point k = (0.5, 0.5, 0). Here k is in the reciprocal axes of the conventional cell."]}, "run_times": {"relaxation_and_ground_state": ["The learned potential PET-OMat, first guess at the structure, which DFT may not use (38 atoms): 13 s on 4 vCPUs (Intel Xeon).", "Our DFT code, r²SCAN single point, 2 runs (38 atoms): 17 s (24 k-points, spin-polarised) and 22 s (81 k-points) on 16 vCPUs (AMD EPYC).", "Our DFT code, r²SCAN relaxation (38 atoms, 24 k-points, 6 steps): 26 s on 16 vCPUs (AMD EPYC).", "Our DFT code, r²SCAN single point with band energies, 2 runs (38 atoms, 24 k-points): 17 s (bands at 8 k-points) and 27 s (bands at 39 k-points) on 16 vCPUs (AMD EPYC).", "Together these used 30 vCPU-minutes."]}}